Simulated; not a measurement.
{"formula": "MgSc2S4", "space_group": "Fd-3m", "property": "point defect", "of": {"defect": "interstitial H"}, "method": {"name": "HSE06 supercell at one k-point, with the atoms held where r²SCAN left them after a search in PBEsol, and corrected for its size", "program": "VASP 6.6.1, with our DFT code for the band gap and the permittivities, and pydefect 0.10.1 for the correction", "known_error": "Hydrogen's levels were 0.09 eV from measured ones on average in eight semiconductors."}, "notes": ["Charges from +1 to −1 were calculated, in a supercell of 56 atoms whose images lie 10.7 Å apart. There, at one mean-value k-point, away from Γ, VASP relaxed ten defect structures with PBEsol, and then, with r²SCAN, the best at each charge that the defect held. A relaxation stops, often at its first step in the second functional, once it is predicted to gain under 4 meV more in the first or 8 meV in the second, and that gain is counted. One that runs out of steps may have up to 50 meV left. The size correction (after Kumagai and Oba) uses a static permittivity of 13.9.", "Only its likeliest places were calculated, so a lower one may have been missed. Only the nearest neighbours are listed, so longer bonds may be left out.", "The remaining notes are on the crystal's structure and ground state.", "The gap in r²SCAN is typically 20 to 30% too narrow, by our tests."], "caution": "Some of these results are doubtful; see the notes after them.", "structure": {"origin_choice": 2, "cell": {"a": 10.663}, "sites": [["Mg", "8a", 0.125, 0.125, 0.125], ["Sc", "16d", 0.5, 0.5, 0.5], ["S", "32e", 0.2577, 0.2577, 0.2577]], "relaxed_in": "r²SCAN", "starting_structure": "a measured one from the Crystallography Open Database"}, "values": {"host_band_gap_eV": 2.63, "stable_charges": [1, -1], "transition_levels": [{"charges": "+1/-1", "above_valence_band_eV": 2.22, "below_conduction_band_eV": 0.42}]}, "ground_state": {"method": "r²SCAN", "program": "our DFT code", "energy_above_hull_meV_per_atom": 0, "magnetic_order": "none"}, "notes_on_the_results": {"notes": ["VASP then ran HSE06 on three of the defect's structures and on the perfect cell, with the atoms held. Those are the states that were stable in r²SCAN or might become so, and the hybrid hasn't tested any other charge. The valence-band top is the perfect cell's highest level, moved by r²SCAN's step from its k-point to the true top, and the gap of 2.6 eV is HSE06's by our DFT code.", "As the Fermi level rises through the gap, the defect's charge goes from +1 to −1. (+1/−1) lies 2.22 eV above the valence-band top and 0.42 eV below the conduction-band bottom. It takes more than one electron at once (negative U), and there the charge 0 lies 0.37 eV higher by a hydrogen-like estimate.", "Counting from the valence-band top, the study from r²SCAN's energies, in the same gap, has (+1/−1) at 2.12 eV.", "At a charge of +1, it has 1 S at 1.31 Å, and one Mg atom has moved 1.8 Å away from it. At a charge of −1, it has 4 Sc at 2.12 Å and 4 S at 2.35 Å.", "HSE06 often makes so wide a gap too narrow, by a few tenths of an eV or, in the widest, by over 2 eV, so levels may lie further from one edge or both than is given, and one just inside the true gap may be missed."]}, "run_times": {"this_property": ["Our DFT code, r²SCAN single point (14 atoms, 3×3×3 k-mesh): 5 s on 4 vCPUs (AMD EPYC).", "Our DFT code, HSE06 single point (14 atoms, 3×3×3 k-mesh): 14 s on 16 vCPUs (AMD EPYC).", "Our DFT code, r²SCAN single point with band energies (14 atoms, 4×4×4 k-mesh, bands at 4 k-points): 10 s on 4 vCPUs (AMD EPYC).", "Our DFT code, r²SCAN DFPT Γ-point phonons, permittivity and Born charges with their ground state (14 atoms, 4×4×4 k-mesh, further k-points of its own for the field's response): 40 s on 16 vCPUs (AMD EPYC).", "pydefect, finite-size charge corrections, 12 runs: 2 to 3 s each on 4 vCPUs (AMD EPYC), summing to 28 s.", "Its runs, timed or not, include those on the perfect crystal, and the semilocal search for the defect's structures."]}}